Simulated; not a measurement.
{"formula": "InGaCrF6", "space_group": "C2", "property": "effective masses", "method": {"name": "r²SCAN+U without spin–orbit coupling or phonons, as the bare bands' conductivity masses, averaged over each edge's carriers at 300 K", "program": "The DFT code and BoltzTraP2 26.3.1"}, "notes": ["A carrier's mass is the harmonic mean over directions.", "The distance to the next band is the least at one k-point, among the states within 0.1 eV of the edge.", "A density-of-states mass is that of one band with both spins which would hold as many carriers.", "Spin–orbit coupling on its heavy atoms can change the masses markedly.", "The moments are held in their order, which a real crystal may have lost at 300 K. Another order, even of nearly the same energy, can halve or double a heavy mass.", "Values are capped at 50 mₑ. A heavier mass is only rough, and the interpolation's noise can make it far too light.", "These masses can depend strongly on the U, and with the same U two codes differed by a quarter in one of our tests. Real carriers in such a crystal may hop as small polarons, which are left out.", "Coordinates of k are in the reciprocal axes of the conventional cell.", "The remaining notes are on the crystal's structure and ground state.", "In our tests on five chlorides and bromides, the gap in r²SCAN with a U was up to 1.5 eV too narrow. We have tested no fluoride, whose gap may be several eV too narrow.", "r²SCAN+U can choose the wrong magnetic order, or give one to a crystal that really has none."], "caution": "Some of these results are doubtful; see the notes after them.", "structure": {"cell": {"a": 5.627, "b": 9.039, "c": 5.871, "beta": 91.45}, "sites": [["In", "2a", 0, 0, 0], ["Ga", "2b", 0, 0.3231, 0.5], ["Cr", "2b", 0, 0.6612, 0.5], ["F", "4c", 0.1215, 0.4872, 0.679], ["F", "4c", 0.1396, 0.1883, 0.7028], ["F", "4c", 0.2057, 0.8135, 0.6584]], "relaxed_in": "r²SCAN+U (U = 1 eV on Cr)", "starting_structure": "a calculated one from the Alexandria database"}, "values": {"electron_mass_mₑ": 2.7, "electron_masses_by_direction_mₑ": {"at 6° from the normal to the bc plane": 2.4, "along b": 2.8, "at 6° from c": 3.1}, "electron_density_of_states_mass_mₑ": 2.6, "effective_density_of_conduction_states_at_300_K_per_cm3": 1e+20, "conduction_bottom_at": "zone-boundary point k = (0.5, 0.5, 0)", "distance_to_the_next_conduction_band_of_its_spin_eV": 0.54, "distance_to_the_conduction_bottom_of_the_other_spin_eV": 0.32, "hole_mass_mₑ": 26, "hole_masses_by_direction_mₑ": {"at 11° from [10−1]": 18, "along b": 24, "at 9° from [101]": "over 50"}, "hole_density_of_states_mass_mₑ": 13, "effective_density_of_valence_states_at_300_K_per_cm3": 1.2e+21, "valence_top_at": "near k = (0.17, 0, 0.33)", "distance_to_the_next_valence_band_of_its_spin_eV": 0.87, "distance_to_the_valence_top_of_the_other_spin_eV": 1.56}, "ground_state": {"method": "r²SCAN+U", "program": "dft", "energy_above_hull_meV_per_atom": 84, "magnetic_order": "ferromagnetic", "kind_of_order_is_decided_in_this_method": false}, "notes_on_the_results": {"notes": ["Holes, whose edge lies at a point near k = (0.17, 0, 0.33): 18.1 mₑ at 11° from [10−1], 24.0 along b and 61 at 9° from [101], with a harmonic mean of 26.5. Their density-of-states mass, that of one band with both spins which would hold as many carriers as all their valleys do, is 13.1 mₑ. At the edge's own wavevector, the next band of its spin lies 1.00 eV lower. Among the states within 0.1 eV of the edge, that vertical distance falls to about 0.87 eV. The other spin's edge lies about 1.56 eV lower.", "The gap of these bands, 2.14 eV, is well under HSE06's, 3.70, but HSE06 can overstate the gaps of such compounds, so either may be the nearer.", "The remaining notes are on the crystal's structure and ground state.", "The magnetic order is undecided, since the lowest states are too close to rank with confidence.", "The gap depends on the order: in r²SCAN+U and on the same k-points, another state, with opposed spins and no net moment, has a gap that is 0.11 eV wider."], "on_the_method": {"known_error": "We have no test on magnets or on bands as narrow as its holes', whose masses depend strongly on the functional and the U, and whose real carriers often hop as small polarons."}}, "run_times": {"this_property": ["r²SCAN+U single point with band energies, 6 runs (9 atoms, 288 k-points, spin-polarised): from 20 s (bands at 1 k-point) to 43 s (bands at 320 k-points) on 16 vCPUs (AMD EPYC), summing to 3.2 min.", "BoltzTraP2, band interpolation and Boltzmann transport (9 atoms, 4 bands, 516 irreducible k-points): 9 s on 4 vCPUs (AMD EPYC).", "Together these used 52 vCPU-minutes."]}}